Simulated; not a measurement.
{"formula": "CaSn3Br8", "space_group": "R-3m", "property": "refractive index and optical absorption", "method": {"name": "r²SCAN+rVV10 by independent particles, moved to HSE06's gap, without excitons, local fields, phonons or spin–orbit coupling", "program": "dft", "known_error": "In our tests on 54 crystals with direct gaps over 1.2 eV, it missed the refractive index measured below the gap by 3% on average, while Abbe numbers were about a quarter too high, and absorption near the edge was often only half the measured."}, "notes": ["Local fields would lower the index and the absorption most for light polarised perpendicular to its layers. In our tests on four layered semiconductors, that index less the one within the layers was 0.2 to 0.6 too high, so a large birefringence may be half the real one, and a small one many times too small or of the wrong sign.", "The onsets share the error of HSE06's gap. In our tests on 31 oxides and halides of Zn, Cd, Ga, In, Ge, Sn or Sb, HSE06's gap was nearly always narrower than the measured one, by 0.55 eV on average.", "Coordinates of k are in the reciprocal axes of the conventional cell.", "The remaining notes are on the crystal's structure and ground state.", "The gap of a halide in r²SCAN+rVV10 is typically 25 to 35% too narrow, by our tests."], "caution": "Some of these results are doubtful; see the notes after them.", "values": {"refractive_index_at_long_wavelengths": 2.18, "electronic_permittivity": 4.77, "refractive_index_at_589_nm": 2.3, "refractive_index_at_589_nm_by_polarisation": {"across c": 2.34, "along c": 2.24}, "birefringence_at_long_wavelengths": 0.089, "birefringence_at_589_nm": 0.097, "abbe_number": 13, "onset_of_direct_absorption_at_1_per_μm_eV": 3.23, "onset_above_band_gap_eV": 0.22, "onset_of_direct_absorption_at_10_per_μm_eV": 3.63, "direct_absorption_at_589_nm_per_μm": 0, "efficiency_of_an_ideal_solar_cell_0.5_μm_thick_by_direct_absorption_percent": 2.4}, "structure": {"cell": {"a": 8.625, "c": 18.731}, "sites": [["Ca", "3a", 0, 0, 0], ["Sn", "9e", 0.5, 0, 0], ["Br", "6c", 0, 0, 0.2451], ["Br", "18h", 0.1619, 0.8381, 0.0855]], "relaxed_in": "r²SCAN+rVV10", "starting_structure": "a calculated one from the Alexandria database"}, "ground_state": {"method": "r²SCAN+rVV10", "program": "dft", "energy_above_hull_meV_per_atom": 36, "magnetic_order": "none"}, "notes_on_the_results": {"notes": ["Every transition is moved up by 0.49 eV, which makes the least direct gap 3.15 eV, as in HSE06. The band gap in HSE06 is 3.01 eV, and without phonons nothing is absorbed between the two.", "The transition across r²SCAN+rVV10's least direct gap, at the zone-boundary point k = (0, 0, 1.5), is weak: its Kane energy 2|p|²/m is 0.92 eV, as a mean over polarisations (0.00 across c and 2.8 along c). The first transition at that point whose mean Kane energy is 1 eV or more lies 1.25 eV higher.", "Some polarisation reaches 1 per μm at 3.16 eV, and at 3.53 eV all of them do, a spread of 0.37 eV. By axis, it is first reached at 3.53 eV across c and 3.16 eV along c.", "Up to 10 eV, the mean ε₂, smoothed by 0.1 eV, has peaks of 8.3 at 5.7 eV and 2.9 at 8.5 eV.", "Sunlight (AM1.5G) offers 1.8 mA/cm² above the band gap of 3.01 eV, of which a film 500 nm thick on a mirror, with no reflection at its front, absorbs 1.0 by direct transitions. With only the radiative loss of a perfect absorber with that gap, a film's efficiency would be 2.4%.", "Spin–orbit coupling, which is left out, narrows the least direct gap by 0.07 eV, and may move the onsets by as much."]}, "run_times": {"this_property": ["HSE06 single point with band energies (12 atoms, 3×3×3 k-mesh, bands at 4 k-points): 24 s on 16 vCPUs (AMD EPYC).", "r²SCAN+rVV10 single point with independent-particle optics (12 atoms, 50 k-points, 129 bands, k·p interpolation between the k-points): 41 s on 4 vCPUs (AMD EPYC).", "r²SCAN+rVV10 single point with independent-particle optics (12 atoms, 50 k-points, 1 k-point for the optics, 34 empty bands): 26 s on 4 vCPUs (AMD EPYC).", "Together these used 11 vCPU-minutes."]}}